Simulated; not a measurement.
{"material": "amorphous Si₈₁H₁₉ at 2.066 g/cm³", "family": "covalent amorphous films", "design": {"base": "Si", "second": "H", "second_percent": 19, "third": null, "third_percent": 0, "fourth": null, "fourth_percent": 0, "packing": 92}, "nominal_atomic_percent": {"H": 19.0, "Si": 81.0}, "method": "One cell of this glass, which learned potentials quenched from the melt and DFT then relaxed. One cell's values scatter about the glass's. Springs hindered gas molecules from forming while it was hot, and where there is Si they also hinder any O from bonding to C or H. The density is an input. So fast a quench leaves far more dangling bonds than a real film has, and the composition may really crystallise or unmix. VASP then calculated the cells in r²SCAN+rVV10 at one k-point, without spin. A cell counts as relaxed if no force is over 0.15 eV/Å. A learned potential proposes how the ions follow a strain or a field, and directions in which it slides are pinned. That can leave one cell's modulus a fifth too high. The moduli are Voigt's averages, an upper bound. Neighbours are counted within 0.4 Å of the sum of their covalent radii but not across four-membered rings, and their means are over the atoms other than hydrogen. The mean bond length averages each kind of bond's median, and leaves out bonds to hydrogen. The formation energy is from the elements' crystals and molecules, whose runs had their own cutoff and k-meshes, with no correction. The electrons' responses are plain r²SCAN's. The spectrum is of independent electrons on a finer mesh, with the empty bands raised by HSE06's shift. The index is at 633 nm, from ε∞ in a finite field, with that spectrum's dispersion. A defect's absorption can pull a cell's index below √ε∞.", "check_against_measurements": {"summary": "Against measurements on deposited films, at their measured densities, this method's mean error, and its root-mean-square error in a change, were: Young's modulus 15% high and 31% (9 cases, and 4 with no value); index 31% high and 76% (10 cases, and 7 with no value); dielectric constant κ 4% low and 23% (13 cases, and 1 with no value). Over amorphous materials of all sorts, they were 1% high and 2% for 50 bond lengths, and 1% high and 13% for 53 coordination numbers. The index did no better than predicting no change. No formation energy or thermal conductivity was compared.", "properties": {"Young's modulus": {"bar": "missed, with an error in a change of 31%, against a bar of 22% and 143% for predicting no change", "least_change_taken_as_resolved": "37%"}, "dielectric constant κ": {"bar": "missed, with an error in a change of 23%, against a bar of 15% and 40% for predicting no change", "least_change_taken_as_resolved": "27%"}, "mean bond length": {"bar": "missed, with an error in a change of 2.7% among films, against a bar of 2% and 22% for predicting no change", "least_change_taken_as_resolved": "4%"}, "mean coordination number": {"bar": "missed, with an error in a change of 13% (15% among films), against a bar of 10% and 69% for predicting no change", "least_change_taken_as_resolved": "17%"}}, "failed": {"refractive index": "an error in a change of 76%, against a bar of 3.5% and 18% for predicting no change"}}, "atoms_in_the_cell": {"H": 22, "Si": 94}, "density_g_per_cm3": 2.066, "youngs_modulus_gpa": 87.042, "mean_coordination": 3.979, "mean_bond_length_angstrom": 2.369, "formation_energy_ev_per_atom": 0.228, "pressure_gpa": -1.114, "bulk_modulus_gpa": 52.203, "shear_modulus_gpa": 35.612, "hse06_gap_between_levels_at_gamma_ev": 0.367, "failures": ["It gave no response to a field. The electrons didn't reach self-consistency."], "structure_from_the_learned_potential": {"cubic_cell_side_angstrom": 12.886, "positions_angstrom": {"H": [[0.685, 6.293, 6.899], [6.594, 7.301, 11.974], [7.935, 7.335, 8.593], [2.943, 6.254, 8.88], [1.615, 7.927, 8.197], [11.145, 2.93, 9.297], [9.053, 4.7, 8.036], [2.647, 2.543, 3.721], [5.58, 6.156, 7.651], [9.882, 7.6, 11.797], [5.808, 5.929, 10.662], [0.772, 8.052, 11.002], [6.941, 9.059, 10.229], [4.713, 8.048, 8.098], [9.567, 4.701, 10.245], [11.844, 5.606, 10.657], [11.217, 6.197, 8.065], [3.521, 6.039, 11.406], [4.086, 10.288, 0.068], [1.905, 7.924, 5.079], [10.327, 6.094, 0.77], [11.547, 8.923, 9.362]], "Si": [[12.715, 4.758, 11.525], [0.348, 2.471, 1.421], [7.855, 4.484, 0.145], [10.067, 1.833, 11.581], [7.133, 10.472, 9.781], [7.805, 3.212, 3.776], [1.968, 8.77, 11.563], [1.304, 1.973, 8.656], [2.008, 9.323, 7.856], [4.04, 11.784, 10.058], [0.365, 10.008, 6.293], [2.358, 12.64, 5.366], [0.899, 6.041, 0.285], [1.102, 9.767, 0.596], [2.424, 9.737, 2.564], [5.391, 3.365, 3.378], [1.093, 8.958, 4.343], [8.77, 1.28, 2.778], [9.369, 9.977, 7.192], [7.894, 0.399, 6.973], [1.495, 3.667, 10.273], [5.649, 0.151, 7.129], [4.756, 4.485, 5.331], [1.287, 5.395, 5.873], [8.947, 0.514, 9.15], [6.675, 2.372, 0.055], [2.128, 10.432, 9.961], [11.192, 9.969, 10.374], [6.723, 3.172, 9.533], [5.256, 8.735, 5.08], [8.373, 2.444, 5.955], [7.812, 4.007, 7.584], [12.639, 0.269, 8.662], [11.514, 0.573, 5.018], [9.608, 12.367, 4.1], [10.611, 6.635, 6.773], [5.133, 4.611, 10.539], [7.16, 7.409, 5.49], [3.302, 0.087, 1.816], [3.849, 7.797, 3.335], [8.622, 7.316, 3.664], [4.923, 1.085, 3.157], [10.828, 1.756, 8.434], [6.784, 0.731, 1.767], [12.774, 0.818, 3.062], [8.697, 3.735, 10.992], [4.24, 10.81, 1.461], [12.406, 7.629, 3.183], [9.549, 0.591, 0.633], [6.384, 5.525, 6.563], [3.254, 6.149, 4.904], [6.179, 11.952, 11.302], [4.971, 1.989, 8.308], [12.477, 7.983, 0.853], [6.419, 10.352, 2.189], [1.4, 4.504, 2.068], [1.762, 0.95, 0.276], [9.357, 11.044, 9.29], [11.473, 3.263, 0.025], [0.039, 5.417, 3.911], [10.544, 8.721, 3.996], [1.667, 1.816, 4.588], [3.331, 1.079, 9.606], [3.255, 4.819, 9.124], [8.554, 7.777, 7.302], [4.581, 3.396, 12.532], [9.306, 5.019, 3.464], [9.951, 4.706, 1.205], [3.709, 3.542, 7.157], [11.205, 8.888, 6.241], [2.825, 2.224, 11.55], [10.648, 8.759, 12.349], [1.5, 3.098, 6.539], [7.633, 8.299, 1.777], [0.359, 11.943, 12.756], [6.695, 6.637, 0.418], [7.484, 11.737, 0.46], [2.988, 6.906, 12.502], [0.067, 11.545, 10.434], [9.061, 9.88, 0.817], [3.921, 4.402, 1.752], [6.215, 10.797, 4.499], [1.68, 12.08, 3.24], [5.373, 11.004, 8.272], [11.506, 12.36, 1.39], [10.331, 10.7, 2.622], [4.742, 12.588, 5.054], [4.536, 6.621, 1.37], [8.232, 11.382, 5.672], [7.232, 1.179, 10.817], [10.956, 4.777, 5.145], [4.286, 9.172, 7.215], [0.21, 12.316, 6.468], [10.706, 2.533, 6.121]]}}, "structure_relaxed_by_dft": {"cubic_cell_side_angstrom": 12.886, "positions_angstrom": {"H": [[0.722, 6.251, 6.957], [6.67, 7.26, 11.946], [7.953, 7.323, 8.595], [2.962, 6.282, 8.897], [1.558, 7.927, 8.168], [11.058, 3.012, 9.252], [9.133, 4.668, 8.024], [2.97, 2.59, 3.911], [5.62, 6.15, 7.699], [9.879, 7.569, 11.761], [5.777, 5.941, 10.724], [0.748, 7.992, 10.957], [6.944, 9.035, 10.225], [4.687, 8.021, 8.1], [9.58, 4.755, 10.289], [11.871, 5.683, 10.661], [11.266, 6.214, 8.06], [3.396, 5.934, 11.38], [4.069, 10.435, 0.092], [1.982, 8.113, 5.061], [10.293, 6.124, 0.736], [11.539, 8.891, 9.369]], "Si": [[12.718, 4.793, 11.511], [0.287, 2.497, 1.41], [7.854, 4.433, 0.169], [10.13, 1.793, 11.563], [7.121, 10.447, 9.763], [7.816, 3.225, 3.748], [1.946, 8.73, 11.497], [1.301, 1.949, 8.659], [1.985, 9.314, 7.806], [4.051, 11.738, 10.057], [0.353, 10.06, 6.259], [2.378, 12.664, 5.548], [0.906, 6.039, 0.3], [1.132, 9.702, 0.564], [2.552, 9.478, 2.461], [5.404, 3.351, 3.403], [1.154, 9.119, 4.28], [8.78, 1.287, 2.751], [9.376, 9.982, 7.194], [7.873, 0.402, 6.959], [1.487, 3.674, 10.259], [5.631, 0.135, 7.134], [4.775, 4.491, 5.359], [1.328, 5.388, 5.9], [8.946, 0.5, 9.128], [6.65, 2.345, 0.045], [2.122, 10.41, 9.912], [11.182, 9.95, 10.375], [6.758, 3.213, 9.545], [5.227, 8.667, 5.041], [8.344, 2.452, 5.937], [7.855, 4.017, 7.601], [12.592, 0.278, 8.683], [11.48, 0.61, 4.991], [9.573, 12.357, 4.092], [10.643, 6.654, 6.771], [5.14, 4.607, 10.563], [7.171, 7.404, 5.505], [3.237, 0.125, 1.865], [3.889, 7.663, 3.248], [8.621, 7.318, 3.67], [4.912, 1.081, 3.172], [10.798, 1.802, 8.413], [6.761, 0.723, 1.783], [12.468, 0.845, 2.894], [8.763, 3.73, 11.019], [4.175, 10.85, 1.531], [12.463, 7.675, 3.206], [9.485, 0.541, 0.585], [6.403, 5.523, 6.589], [3.34, 6.247, 5.052], [6.184, 11.938, 11.288], [4.976, 1.964, 8.354], [12.467, 7.977, 0.861], [6.389, 10.373, 2.202], [1.399, 4.485, 2.08], [1.712, 0.954, 0.288], [9.347, 11.033, 9.295], [11.459, 3.302, 12.865], [0.076, 5.445, 3.941], [10.545, 8.714, 3.979], [1.878, 1.853, 4.621], [3.32, 1.03, 9.632], [3.265, 4.841, 9.144], [8.573, 7.779, 7.309], [4.56, 3.361, 12.528], [9.317, 5.033, 3.455], [9.967, 4.731, 1.2], [3.736, 3.552, 7.194], [11.212, 8.911, 6.223], [2.789, 2.206, 11.554], [10.63, 8.727, 12.352], [1.529, 3.079, 6.558], [7.571, 8.283, 1.806], [0.37, 11.896, 12.749], [6.736, 6.597, 0.395], [7.504, 11.717, 0.446], [2.978, 6.885, 12.457], [0.067, 11.522, 10.417], [9.027, 9.828, 0.827], [3.916, 4.348, 1.749], [6.198, 10.767, 4.519], [1.541, 12.595, 3.408], [5.371, 10.961, 8.243], [11.444, 12.28, 1.31], [10.302, 10.68, 2.612], [4.718, 12.552, 5.061], [4.564, 6.536, 1.285], [8.207, 11.371, 5.682], [7.237, 1.163, 10.81], [10.97, 4.8, 5.137], [4.266, 9.128, 7.18], [0.158, 12.359, 6.479], [10.685, 2.55, 6.096]]}}, "run_times": ["melt and quenches on learned NEPs in LAMMPS, and an anneal on PET-MAD-S 1.6, 6 runs (115 to 116 atoms): 2,136 to 4,852 s each on 4 vCPUs (AMD EPYC, Intel Xeon).", "r²SCAN+rVV10 relaxation in VASP, 6 runs (115 to 116 atoms): 225 to 1,155 s each on 16 vCPUs (AMD EPYC, Intel Xeon).", "r²SCAN response to a field in VASP, with no result: 8,788 s on 16 vCPUs (AMD EPYC).", "r²SCAN+rVV10 elastic constants in VASP, 6 runs (115 to 116 atoms): 396 to 1,229 s each on 16 vCPUs (AMD EPYC, Intel Xeon).", "HSE06 levels in VASP, 4 runs (115 to 116 atoms): 62 to 113 s each on 16 vCPUs (AMD EPYC, Intel Xeon).", "r²SCAN optical spectrum in VASP, 4 runs (115 to 116 atoms): 202 to 473 s each on 16 vCPUs (AMD EPYC, Intel Xeon).", "r²SCAN response to a field in VASP, 3 runs (115 to 116 atoms): 523 to 1,425 s each on 16 vCPUs (AMD EPYC, Intel Xeon).", "r²SCAN+rVV10 force constants in VASP, 3 runs (115 to 116 atoms): 369 to 799 s each on 16 vCPUs (AMD EPYC, Intel Xeon)."]}